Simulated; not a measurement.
{"formula": "Ba2SiO4", "space_group": "Pnma", "property": "electronic permittivity and Born charges", "method": {"name": "HSE06 perturbation theory, with the ions held, on the structure from r²SCAN", "program": "dft", "known_error": "In our tests of HSE06 on 19 crystals without moments, the electronic permittivity was typically 2% from the measured one, and at worst 35% too low."}, "notes": ["The indices and the reflectance, at normal incidence, hold well below the gap and above the vibrations, and the polarisability is by Clausius and Mossotti's relation. A single permittivity is a mean over directions, and the single index and the reflectance follow from the mean electronic permittivity. The principal indices are listed lowest first, and the birefringence is their spread.", "Tensors have x along a and y in the plane of a and b, and a Born tensor is that of the atom at its site's listed position, with a row for each direction of the field. An element's sites are numbered in the structure's order.", "The structure's stability wasn't tested in HSE06.", "The remaining notes are on the crystal's structure and ground state.", "A crystal with this formula and space group has been made, but this one began from another, predicted structure, and needn't have the same arrangement of atoms.", "The gap in r²SCAN is typically 20 to 30% too narrow, by our tests."], "caution": "The crystal's structure or ground state is in some doubt; see the notes after the results.", "values": {"electronic_permittivity": 2.82, "refractive_index": 1.68, "principal_refractive_indices": [1.676, 1.681, 1.684], "birefringence": 0.007, "reflectance_below_the_gap": 0.064, "electronic_polarisability_Å3_per_formula_unit": 11.8, "electronic_permittivity_tensor": [[2.81, 0, 0], [0, 2.83, 0], [0, 0, 2.83]], "born_charges_e": [{"site": "Ba1", "mean": 2.64, "tensor": [[2.23, -0.5, 0.15], [-0.57, 2.84, -0.4], [0.08, -0.26, 2.85]]}, {"site": "Ba2", "mean": 2.61, "tensor": [[2.98, 0, -0.02], [0, 2.62, 0], [-0.06, 0, 2.22]]}, {"site": "Si", "mean": 2.86, "tensor": [[2.67, 0, 0.08], [0, 2.69, 0], [0.01, 0, 3.23]]}, {"site": "O1", "mean": -2.1, "tensor": [[-2.53, 0, -0.06], [0, -1.84, 0], [-0.07, 0, -1.95]]}, {"site": "O2", "mean": -2.04, "tensor": [[-1.7, 0, -0.08], [0, -1.66, 0], [-0.11, 0, -2.76]]}, {"site": "O3", "mean": -1.98, "tensor": [[-1.83, 0.3, 0.13], [0.21, -2.33, -0.07], [0.09, -0.06, -1.8]]}]}, "measured": ["Measured: refractive index 1.83 (at 589 nm, greatest principal value).", "Measured: refractive index 1.83 (at 589 nm, greatest principal value, immersion)."], "structure": {"cell": {"a": 12.387, "b": 7.808, "c": 5.415}, "sites": [["Ba", "4a", 0, 0, 0], ["Ba", "4c", 0.2145, 0.25, 0.4833], ["Si", "4c", 0.3985, 0.25, 0.9365], ["O", "4c", 0.022, 0.25, 0.6811], ["O", "4c", 0.4059, 0.25, 0.2378], ["O", "8d", 0.1639, 0.5799, 0.3259]], "relaxed_in": "r²SCAN", "starting_structure": "a guess, made by putting other elements into a known structure and scaling its cell"}, "ground_state": {"method": "r²SCAN", "program": "dft", "energy_above_hull_meV_per_atom": 104, "magnetic_order": "none"}, "notes_on_the_results": {"notes": ["The remaining notes are on the crystal's structure and ground state.", "The crystal lies 104 meV per atom above another structure of this formula, one from the Materials Project in space group Pnma too but with its atoms arranged differently."]}, "run_times": {"this_property": ["HSE06 single point (28 atoms, 6 k-points): 21 s on 16 vCPUs (AMD EPYC).", "HSE06 DFPT permittivity and Born charges with their ground state (28 atoms, 6 k-points, further k-points of its own for the field's response): 1.8 min on 16 vCPUs (Intel Xeon).", "Together these used 35 vCPU-minutes."]}}